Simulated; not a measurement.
{"formula": "Ba3B2N4", "space_group": "P2_12_12_1", "property": "elastic stiffness", "method": {"name": "r²SCAN, from the stresses under strains of about 1% with the atoms relaxed, at 0 K", "program": "dft", "known_error": "In our tests of r²SCAN on semiconductors and insulators without moments, the bulk modulus was typically 6% from the measured one (167 crystals), and the shear modulus 4%, mostly too high (57)."}, "notes": ["The constants are the independent ones, in Voigt's notation, with x along a and y in the plane of a and b.", "The first three moduli are a polycrystal's, as Hill's means of Reuss's and Voigt's bounds, and they give the sound speeds and the Debye temperature. The hydrostatic bulk modulus is a single crystal's, in the limit of zero pressure. The minimum conductivity is Cahill's estimate of what vibrations alone would carry in the same solid fully disordered, at high temperature, and isn't the crystal's.", "An elastically stable crystal can still have unstable vibrations.", "The remaining notes are on the crystal's structure and ground state.", "The gap in r²SCAN is typically 20 to 30% too narrow, by our tests."], "structure": {"cell": {"a": 4.261, "b": 11.063, "c": 14.795}, "sites": [["Ba", "4a", 0.0982, 0.1878, 0.386], ["Ba", "4a", 0.1488, 0.4628, 0.8296], ["Ba", "4a", 0.2263, 0.345, 0.093], ["B", "4a", 0.0952, 0.0002, 0.0209], ["B", "4a", 0.234, 0.1421, 0.7614], ["N", "4a", 0.0678, 0.3995, 0.4954], ["N", "4a", 0.0912, 0.2466, 0.7422], ["N", "4a", 0.148, 0.9662, 0.2839], ["N", "4a", 0.2142, 0.1112, 0.0367]], "relaxed_in": "r²SCAN", "starting_structure": "a measured one from the Crystallography Open Database"}, "values": {"bulk_modulus_GPa": 59.4, "shear_modulus_GPa": 22.9, "young_modulus_GPa": 60.9, "poisson_ratio": 0.33, "elastically_stable": true, "elastic_constants_GPa": {"C11": 81.6, "C12": 43.7, "C13": 46.7, "C22": 95.9, "C23": 43.3, "C33": 90.2, "C44": 15.7, "C55": 34.9, "C66": 23.6}, "density_g_per_cm3": 4.66, "hydrostatic_bulk_modulus_GPa": 59.3, "bulk_modulus_bounds_GPa": [59.3, 59.5], "shear_modulus_bounds_GPa": [22.1, 23.8], "universal_anisotropy_index": 0.39, "bulk_over_shear_modulus": 2.59, "young_moduli_along_x_y_z_GPa": [51.4, 67.2, 58.9], "linear_compressibilities_along_x_y_z_per_TPa": [6.52, 5.08, 5.28], "longitudinal_sound_speed_km_per_s": 4.39, "transverse_sound_speed_km_per_s": 2.22, "mean_sound_speed_km_per_s": 2.49, "debye_temperature_K": 276, "minimum_lattice_thermal_conductivity_W_per_m_K": 0.68}, "ground_state": {"method": "r²SCAN", "program": "dft", "energy_above_hull_meV_per_atom": 0, "magnetic_order": "none"}, "run_times": {"this_property": ["r²SCAN relaxation in a fixed cell for the elastic constants, 7 runs (36 atoms, 36 k-points): from 32 s (3 steps) to 79 s (6 steps) on 16 vCPUs (AMD EPYC), summing to 7.2 min."]}}